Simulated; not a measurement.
{"formula": "CaSi2B2O8", "space_group": "P-1", "property": "surface energy and band edges", "of": {"face": "(1 -1 0)", "termination": "2 B, with CaO4 at 0.37 Å beneath it as cut"}, "method": {"name": "r²SCAN on a slab, with HSE06 for the band edges that are marked so", "program": "dft", "known_error": "In our tests on ten faces, ionisation energies were on average 0.4 eV off in HSE06 and 0.8 in r²SCAN, and up to 1.1 and 1.7 too low (MgO), and seven faces' affinities 0.3 and 0.4 eV off on average, and up to 0.9 and 1.2; the surface energy is untested."}, "notes": ["The cut breaks 11.5 Ca–O (2.46 to 2.76 Å) and 7.7 B–O (1.50 to 1.53 Å) bonds per nm², for the two new faces together.", "The slab is bare and stoichiometric. A learned potential (PET-OMat) chose its cut and starting positions, from which r²SCAN relaxed it, with its middle held. A reconstruction may have been missed.", "The remaining notes are on the crystal's structure and ground state.", "The gap in r²SCAN is typically 20 to 30% too narrow, by our tests."], "caution": "Some of these results are doubtful; see the notes after them.", "structure": {"cell": {"a": 5.65, "b": 5.676, "c": 7.011, "alpha": 104.13, "beta": 90.91, "gamma": 95.82}, "sites": [["Ca", "2i", 0.0822, 0.3171, 0.2211], ["Si", "2i", 0.3152, 0.8254, 0.5109], ["Si", "2i", 0.4344, 0.9054, 0.1564], ["B", "2i", 0.0576, 0.2036, 0.7691], ["B", "2i", 0.3829, 0.5268, 0.7759], ["O", "2i", 0.0406, 0.7621, 0.4113], ["O", "2i", 0.1295, 0.8798, 0.109], ["O", "2i", 0.1906, 0.4353, 0.8792], ["O", "2i", 0.2422, 0.0202, 0.7376], ["O", "2i", 0.3014, 0.5797, 0.6021], ["O", "2i", 0.3873, 0.074, 0.3947], ["O", "2i", 0.4276, 0.6434, 0.2571], ["O", "2i", 0.4897, 0.2103, 0.0829]], "relaxed_in": "r²SCAN", "starting_structure": "a calculated one from the Materials Cloud three-dimensional crystals database, as copied in the data set Massive Atomic Diversity", "slab": {"atoms": 130, "thickness_A": 20.8, "surface_cell": {"a": 7.01, "b": 7.59, "gamma": 78.8}}}, "values": {"surface_energy_J_per_m2": 0.66, "ionisation_energy_eV": 6.39, "electron_affinity_eV": -0.35, "ionisation_energy_hse06_eV": 7.2, "electron_affinity_hse06_eV": -0.83, "tensile_surface_stress_averaged_over_directions_N_per_m": 0.3, "outer_atoms_move_out_from_slab_middle_A": {"B": -0.23}}, "ground_state": {"method": "r²SCAN", "program": "dft", "energy_above_hull_meV_per_atom": 159, "magnetic_order": "none"}, "notes_on_the_results": {"notes": ["The slab's lowest empty level lies 1.0 eV below the crystal's conduction band. It isn't counted as a state of the face, since it is bound by under 0.7 eV, if at all, and so probably spreads into the vacuum.", "The gap is wider than any in our tests, so the band edges may be off by more than in those.", "The surface stress isn't converged with thickness: a thinner slab gives -0.1 N/m.", "The remaining notes are on the crystal's structure and ground state.", "The crystal lies 159 meV per atom above another structure of this formula, a measured one (COD 9011472) in space group Pnma."]}, "run_times": {"this_property": ["The learned potential PET-OMat, first guess at the structure, which DFT may not use (26 atoms): 10 s on 4 vCPUs (AMD EPYC).", "The learned potential PET-OMat, screening and relaxations of candidate slabs, 4 runs: from 4.1 min (at most 128 atoms, 1 face) to 21 min (at most 128 atoms, 14 faces) on 16 vCPUs (AMD EPYC), summing to 37 min.", "r²SCAN relaxation in a fixed cell, 8 runs (9 k-points, cell with vacuum): from 15 s (52 atoms, 7 steps) to 60 s (130 atoms, 8 steps) on 16 vCPUs (AMD EPYC), summing to 4.2 min.", "r²SCAN single point, 14 runs: from 6 s (26 atoms, 60 k-points) to 40 s (130 atoms, 9 k-points, cell with vacuum) on 16 vCPUs, summing to 4.1 min.", "r²SCAN single point (26 atoms, 54 k-points): 13 s on 4 vCPUs (AMD EPYC).", "r²SCAN single point with band energies, 4 runs (cell with vacuum): from 54 s (78 atoms, 12 k-points, bands at 29 k-points) to 95 s (130 atoms, 9 k-points, bands at 20 k-points) on 16 vCPUs (AMD EPYC), summing to 4.7 min.", "r²SCAN single point with band energies, 2 runs (26 atoms, bands at 1 k-point): 11 s (30 k-points) and 14 s (40 k-points) on 4 vCPUs (AMD EPYC).", "HSE06 single point with band energies (26 atoms, 30 k-points, bands at 6 k-points): 21 s on 16 vCPUs (AMD EPYC).", "HSE06 single point, 4 runs (cell with vacuum): from 39 s (52 atoms, 9 k-points) to 62 s (78 atoms, 4 k-points) on 16 vCPUs (AMD EPYC), summing to 3.2 min.", "Together these used 14 vCPU-hours.", "These runs were for 4 cuts of its faces together."]}}